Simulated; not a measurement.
{"formula": "KUO(PO4)", "space_group": "C2/c", "property": "band gap", "method": {"name": "HSE06, without phonons or spin–orbit coupling", "program": "dft", "known_error": "We have no test on such magnets, and in our tests on four magnetic dioxides of actinides HSE06 missed the measured gap by 0.3 eV on average."}, "notes": ["Spin–orbit coupling, which is left out, splits a partly filled f shell, and may change this gap markedly.", "Coordinates of k are in the reciprocal axes of the conventional cell.", "The remaining notes are on the crystal's structure and ground state.", "The ground state's moments on uranium are the spins alone, without the orbital moments that spin–orbit coupling brings. The real moments on uranium, and their order, may be quite different, or they may vanish.", "r²SCAN+U can choose the wrong magnetic order, or give one to a crystal that really has none."], "values": {"band_gap_eV": 3.55, "gap_type": "direct", "valence_top_at": "Γ", "conduction_bottom_at": "Γ", "least_direct_gap_eV": 3.55, "band_gap_with_spin_orbit_eV": null, "sizes_of_the_largest_moments_within_atomic_spheres_μB": {"U": 1.62}}, "structure": {"cell": {"a": 7.229, "b": 9.626, "c": 7.91, "beta": 114.01}, "sites": [["K", "4e", 0, 0.3395, 0.25], ["U", "4a", 0, 0, 0], ["P", "4e", 0, 0.6845, 0.25], ["O", "4e", 0, 0.074, 0.25], ["O", "8f", 0.0861, 0.2224, 0.6389], ["O", "8f", 0.1678, 0.4104, 0.8849]], "relaxed_in": "r²SCAN+U (U = 1 eV on uranium)", "starting_structure": "a calculated one from the Alexandria database"}, "ground_state": {"method": "r²SCAN+U", "program": "dft", "energy_above_hull_meV_per_atom": 39, "band_gap_eV": 2.2, "band_gap_with_spin_orbit_eV": 1.85, "magnetic_order": "antiferromagnetic"}, "notes_on_the_results": {"notes": ["The valence bands are as high at the zone-boundary point k = (0.5, 0.5, 0), to within 0.01 eV.", "HSE06 with spin–orbit coupling isn't set up here for magnets. The change that the coupling makes in r²SCAN+U would leave a gap of 3.20 eV, but what it does to this partly filled shell there needn't hold in HSE06."]}, "run_times": {"this_property": ["HSE06 single point with band energies, 2 runs (16 atoms, 30 k-points, spin-polarised): 5.1 min (bands at 5 k-points) and 13 min (bands at 7 k-points) on 16 vCPUs.", "PBEsol+U single point, 2 runs (16 atoms, 12 k-points, spin-polarised): 21 to 51 s each on 4 vCPUs (Intel Xeon).", "PBEsol+U search for the lowest filling of the orbitals (16 atoms, 12 k-points, spin-polarised, light settings): 96 s on 4 vCPUs (Intel Xeon).", "Together these used 5.1 vCPU-hours."]}}